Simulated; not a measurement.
{"molecule": "WO3", "what": "How tungsten trioxide ionises, takes up an electron and breaks into ions, in the gas", "formula": "O3W", "about": "Each species is calculated as one molecule in vacuum, in its lowest form found. Molecules are chosen to fill series, and some have never been made.", "series": ["The ions of MO3, in the gas", "The ions of WOₙ, in the gas", "The ions of WO₃₋ₙSₙ, in the gas", "Ions by the loss of O from MO3, in the gas", "Ions by the loss of O from WOₙ, in the gas", "Ions by the loss of O from WO₃₋ₙSₙ, in the gas"], "method": {"program": "PySCF 2.15.1, with density fitting. Our own code converges most of its orbitals, by direct minimisation, moves the atoms, and does some of its sums in a faster order.", "structures": "Relaxed in ωB97X-D3(BJ) and def2-TZVP (def2-SVP on C and H past 12 atoms), with core potentials beyond Kr, and with diffuse s and p functions for an anion. Differences of its forces gave the harmonic vibrations. Hirshfeld's charges and spins rest on spherical, spin-restricted Hartree–Fock atoms in their ground configurations, with fractional fillings.", "search": "A neutral's shapes, conformers and spins were searched with the learned potential OrbMol-v2, and then with DFT. Each ion was relaxed in its likely spins, first in def2-SVP, from the neutral's structure, from forms that the potential proposed and, with up to 8 atoms, from stretched and bent ones. It's the lowest form that any start reached, even if its bonds changed. Other isomers weren't searched for, and may lie lower.", "energies": "Differences of single points on those structures, with all electrons and scalar relativity (X2C), in x2c-TZVPPall with diffuse s, p and d functions (on H, x2c-TZVPall with a diffuse s). Each electronic state is the lowest found in ωB97X-D3(BJ), and the other methods start from it. Open shells are unrestricted, and so is a singlet where that was found to lower it. The main method is ωB97M-V, whose VV10 term is added after convergence, and B2GP-PLYP is a double hybrid. Each species has the spin that is lowest in ωB97M-V, unless all three other functionals put another lower. PBE0, and r²SCAN more so, tend to spread a hole or an extra electron too widely, which makes such ions too stable. An anion counts only if it holds its electron, in ωB97M-V and at its own structure, since the energy of one that doesn't depends on the basis.", "CCSD(T)": "On BHandHLYP's determinant of the same state, in x2c-QZVPPall with diffuse s to f functions (on H, x2c-TZVPPall with diffuse s and p). The empty orbitals are cut to the natural ones with fillings over about 10⁻⁴, and MP2 adds the rest. The valence is correlated, with the outer core of groups 1 to 12 and the filled d shell of groups 13 and 14. It isn't extrapolated to a complete basis.", "shared_terms": "Every method's value includes the same spin–orbit shift, from two-component X2C with Boettger's screening, in a split-valence basis, with 30% exact and 70% non-collinear Slater exchange, whose spin part is scaled where a transition metal's spin would otherwise change. In tests that scaling itself lowered a state by up to 0.14 eV (2% of an ionisation energy), and which states had it isn't recorded. The shift can also miss much of a degenerate level's lowering, which matters most in small radicals of heavy metals. Adiabatic values and thresholds are for 0 K, with the same unscaled zero-point energies. Vertical ones have none. An affinity is positive where the anion lies below the neutral.", "neutrals_whose_search_was_refined_in_PBE0-D3(BJ)_in_dft": ["WO3", "WO2"]}, "checks_against_measurements": ["On 24 measured vertical ionisation energies of transition metals' compounds (d⁰ and d¹⁰ halides and oxides, metallocenes and two carbonyls), ωB97M-V is off by a mean of 0.22 eV (2.3%), which passes the limit of 5% that was set beforehand, as do its trends. It had no case like this one, so this counts as unchecked.", "On 23 measured adiabatic ionisation energies of transition metals' compounds (small oxides, carbonyls, Cp compounds and three monofluorides), ωB97M-V is off by a mean of 0.22 eV (2.9%), which passes the limit of 5% that was set beforehand, as do its trends. It had no case like this one, so this counts as unchecked.", "On 36 measured adiabatic electron affinities of transition metals' compounds (mostly oxides and carbonyls, with only two halides), ωB97M-V is off by a mean of 0.20 eV (9.8%), which passes the limit of 12% that was set beforehand, as do its trends. Its mean signed error is -5.6%, and its largest is 0.82 eV. Its differences between related molecules are 32% off, and 71 of the 72 that are clearly not zero have the right sign. The other methods' mean errors are PBE0-D3(BJ) 9.5% on 36, r²SCAN-D4 10.7% on 36, B2GP-PLYP-D3(BJ) 18.5% on 36, CCSD(T) 4.9% on 30.", "On 14 measured vertical detachment energies (two thirds of them of metal halides' closed-shell anions), ωB97M-V is off by a mean of 0.13 eV (2.7%), but that is too few to judge. It gave no value for 1 more. Its mean signed error is -2.0%, and its largest is 0.22 eV. Its differences between related molecules are 17% off, and 5 of the 5 that are clearly not zero have the right sign. The other methods' mean errors are PBE0-D3(BJ) 11.1% on 14, r²SCAN-D4 15.0% on 14, B2GP-PLYP-D3(BJ) 5.4% on 14, CCSD(T) 1.2% on 14.", "On 16 measured thresholds of dissociative ionisation (of halomethanes, three hydrides and three carbonyls), ωB97M-V is off by a mean of 0.25 eV (2.1%), which passes the limit of 3% that was set beforehand, as do its trends. It had no case like this one, so this counts as unchecked.", "Vertical affinities and the other thresholds have no check of their own."], "check_of_the_search": "120 of these molecules, of up to 25 atoms, were drawn at random and calculated again from other starts, with twice the search. Of 63 main-group ones, 59 kept their ionisation energies and adiabatic affinity within 0.05 eV (about 0.5% of an ionisation energy), and in 1 a value changed by over 0.2 eV or only one search found the ion. Of 57 with a transition metal, 54 kept their ionisation energies and adiabatic affinity within 0.05 eV (about 0.5% of an ionisation energy), and in none a value changed by over 0.2 eV or only one search found the ion.", "check_in_a_second_code": "Psi4 1.11 repeated ωB97M-V's single points for 56 small molecules drawn at random, from its own first guess and with no search for the electronic state. Of 99 adiabatic ionisation energies and affinities, 88 agree within 0.02 eV (about 0.2% of an ionisation energy, or 1% of an affinity), and 9 differ by over 0.1 eV. In 8 of those Psi4's total energies are the higher, as they would be if it stopped in a higher state. The median difference is 0.3 meV. ", "doubts": ["Some of these results are doubtful; see the notes after them."], "ionisation": {"vertical_ionisation_energy": {"eV": {"ωB97M-V": 11.42, "PBE0-D3(BJ)": 11.25, "r²SCAN-D4": 11.06, "B2GP-PLYP-D3(BJ)": 11.77, "CCSD(T)": 11.4}, "agreement": "They agree on its sign, and span 0.71 eV (6% of ωB97M-V's).", "of_which_eV": {"spin–orbit": 0.01}}, "adiabatic_ionisation_energy": {"eV": {"ωB97M-V": 11.04, "PBE0-D3(BJ)": 10.94, "r²SCAN-D4": 10.87, "B2GP-PLYP-D3(BJ)": 11.14, "CCSD(T)": 11.07}, "agreement": "They agree on its sign, and span 0.27 eV (2% of ωB97M-V's).", "of_which_eV": {"zero-point": -0.02, "spin–orbit": 0.01}}, "the_ion's_relaxation_from_the_neutral's_structure_in_ωB97M-V_eV": -0.37, "the_orbital_that_is_emptied_in_ωB97M-V": {"percent_on": {"O 2p": 98}, "rms_radius_Å": 1.6, "without_that_electron_it_is_a": "doublet"}}, "attachment": {"vertical_electron_affinity": {"eV": {"ωB97M-V": 3.37, "PBE0-D3(BJ)": 3.29, "r²SCAN-D4": 3.24, "B2GP-PLYP-D3(BJ)": 3.07, "CCSD(T)": 3.19}, "agreement": "They agree on its sign, and span 0.30 eV (9% of ωB97M-V's).", "of_which_eV": {"spin–orbit": 0.01}}, "adiabatic_electron_affinity": {"eV": {"ωB97M-V": 3.6, "PBE0-D3(BJ)": 3.45, "r²SCAN-D4": 3.39, "B2GP-PLYP-D3(BJ)": 3.28, "CCSD(T)": 3.44}, "agreement": "They agree on its sign, and span 0.32 eV (9% of ωB97M-V's).", "of_which_eV": {"zero-point": 0.03, "spin–orbit": -0.04}}, "anion's_vertical_detachment_energy": {"eV": {"ωB97M-V": 3.97, "PBE0-D3(BJ)": 3.92, "r²SCAN-D4": 3.86, "B2GP-PLYP-D3(BJ)": 3.68, "CCSD(T)": 3.79}, "agreement": "They agree on its sign, and span 0.29 eV (7% of ωB97M-V's).", "of_which_eV": {"spin–orbit": 0.0}}, "the_ion's_relaxation_from_the_neutral's_structure_in_ωB97M-V_eV": -0.26, "the_extra_electron's_orbital_in_the_relaxed_anion_in_ωB97M-V": {"percent_on": {"W 5d": 49, "W 6s": 34, "O 2p": 10, "beyond the free atoms' filled and partly filled shells": 7}, "rms_radius_Å": 1.5, "without_that_electron_it_is_a": "singlet"}}, "breaking": {"a_threshold_is": "The least energy that an electron has to bring, for two parts at rest in their lowest forms. An ion can appear later than that, since no barrier or rate of breaking is calculated, and attachment happens only at the molecule's resonances, which aren't calculated either. A negative threshold means that the step gives out energy. To break a bond into neutrals or an ion pair, an electron usually has to excite the molecule first, which can take several eV more than the energy given. Only the breaks that are listed were calculated, and another, such as one within a ligand or the loss of H2 or HX, may need less.", "breaks": [{"parts": [{"species": "WO2", "name": "tungsten dioxide", "spins": {"WO2": "singlet", "WO2⁺": "doublet", "WO2⁻": "doublet"}, "in_ωB97M-V_eV": {"adiabatic ionisation energy": 8.83, "adiabatic electron affinity": 2.18}}, {"species": "O", "name": "oxygen atom", "spins": {"O": "triplet", "O⁺": "quartet", "O⁻": "doublet"}, "in_ωB97M-V_eV": {"adiabatic ionisation energy": 13.79, "adiabatic electron affinity": 1.47}}], "thresholds": [{"bond dissociation energy at 0 K": "WO3 → WO2 + O", "eV": {"ωB97M-V": 6.01, "PBE0-D3(BJ)": 6.08, "r²SCAN-D4": 6.37, "B2GP-PLYP-D3(BJ)": 6.34, "CCSD(T)": 6.11}, "agreement": "They agree on its sign, and span 0.36 eV (6% of ωB97M-V's).", "of_which_eV": {"zero-point": -0.09, "spin–orbit": 0.04}}, {"dissociative ionisation": "e⁻ + WO3 → WO2⁺ + O + 2 e⁻", "eV": {"ωB97M-V": 14.83, "PBE0-D3(BJ)": 14.8, "r²SCAN-D4": 15.06, "B2GP-PLYP-D3(BJ)": 14.93, "CCSD(T)": 14.8}, "agreement": "They agree on its sign, and span 0.26 eV (2% of ωB97M-V's).", "of_which_eV": {"zero-point": -0.08, "spin–orbit": 0.06}, "dissociation_energy_of_WO3⁺_into_these_in_ωB97M-V_eV": 3.8}, {"dissociative ionisation": "e⁻ + WO3 → WO2 + O⁺ + 2 e⁻", "eV": {"ωB97M-V": 19.79, "PBE0-D3(BJ)": 19.91, "r²SCAN-D4": 20.05, "B2GP-PLYP-D3(BJ)": 19.99, "CCSD(T)": 19.62}, "agreement": "They agree on its sign, and span 0.43 eV (2% of ωB97M-V's).", "of_which_eV": {"zero-point": -0.09, "spin–orbit": 0.04}, "dissociation_energy_of_WO3⁺_into_these_in_ωB97M-V_eV": 8.76}, {"dissociative attachment": "e⁻ + WO3 → WO2⁻ + O", "eV": {"ωB97M-V": 3.83, "PBE0-D3(BJ)": 3.99, "r²SCAN-D4": 4.27, "B2GP-PLYP-D3(BJ)": 4.38, "CCSD(T)": 4.05}, "agreement": "They agree on its sign, and span 0.55 eV (14% of ωB97M-V's).", "of_which_eV": {"zero-point": -0.11, "spin–orbit": -0.17}, "dissociation_energy_of_WO3⁻_into_these_in_ωB97M-V_eV": 7.42}, {"dissociative attachment": "e⁻ + WO3 → WO2 + O⁻", "eV": {"ωB97M-V": 4.54, "PBE0-D3(BJ)": 4.72, "r²SCAN-D4": 4.88, "B2GP-PLYP-D3(BJ)": 4.97, "CCSD(T)": 4.72}, "agreement": "They agree on its sign, and span 0.43 eV (9% of ωB97M-V's).", "of_which_eV": {"zero-point": -0.09, "spin–orbit": 0.04}, "dissociation_energy_of_WO3⁻_into_these_in_ωB97M-V_eV": 8.14}, {"ion pair": "e⁻ + WO3 → WO2⁺ + O⁻ + e⁻", "eV": {"ωB97M-V": 13.37, "PBE0-D3(BJ)": 13.43, "r²SCAN-D4": 13.57, "B2GP-PLYP-D3(BJ)": 13.55, "CCSD(T)": 13.41}, "agreement": "They agree on its sign, and span 0.20 eV (1% of ωB97M-V's).", "of_which_eV": {"zero-point": -0.08, "spin–orbit": 0.06}}]}], "notes": ["In ωB97M-V the lowest dissociative ionisation here is e⁻ + WO3 → WO2⁺ + O + 2 e⁻, at 14.83 eV. It's the lowest in the other methods too.", "In ωB97M-V the lowest dissociative attachment here is e⁻ + WO3 → WO2⁻ + O, at 3.83 eV. It's the lowest in the other methods too."]}, "structures": [{"species": "WO3", "spin": "singlet", "in_ωB97X-D3(BJ)": {"parts": [{"part": "W", "count": 1, "Hirshfeld_charge_e": 1.05}, {"part": "O", "count": 3, "distances_Å": {"W–O": 1.714}, "Hirshfeld_charge_e": -0.35}], "angles_degrees": {"O–W–O": [109]}, "zero_point_energy_eV": 0.248, "harmonic_wavenumbers_cm⁻¹": "266 345 347 985 985 1070", "atoms_Å": "W 0.000 0.000 0.000; O 1.267 -0.899 -0.724; O 0.488 1.638 0.133; O -0.296 -0.621 1.570"}}, {"species": "WO3⁺", "spin": "doublet", "⟨S²⟩_in_ωB97M-V": 0.77, "starts_relaxed": {"by the learned potential": 18, "by DFT": 7}, "in_ωB97X-D3(BJ)": {"parts": [{"part": "W", "count": 1, "Hirshfeld_charge_e": 1.35, "Hirshfeld_spin": -0.08}, {"part": "O", "count": 2, "distances_Å": {"W–O": 1.672}, "Hirshfeld_charge_e": -0.16, "Hirshfeld_spin": 0.1}, {"part": "O", "count": 1, "distances_Å": {"W–O": 1.846}, "Hirshfeld_charge_e": -0.02, "Hirshfeld_spin": 0.88}], "angles_degrees": {"O–W–O": [103, 106]}, "zero_point_energy_eV": 0.227, "harmonic_wavenumbers_cm⁻¹": "205 246 368 706 1030 1115", "atoms_Å": "W 0.000 0.000 0.000; O 1.323 -0.800 -0.637; O 0.623 1.724 0.223; O -0.160 -0.549 1.572"}}, {"species": "WO3⁻", "spin": "doublet", "⟨S²⟩_in_ωB97M-V": 0.76, "starts_relaxed": {"by the learned potential": 18, "by DFT": 7}, "in_ωB97X-D3(BJ)": {"parts": [{"part": "W", "count": 1, "Hirshfeld_charge_e": 0.49, "Hirshfeld_spin": 1.0}, {"part": "O", "count": 3, "distances_Å": {"W–O": 1.752}, "Hirshfeld_charge_e": -0.5, "Hirshfeld_spin": 0.0}], "angles_degrees": {"O–W–O": [116]}, "zero_point_energy_eV": 0.223, "harmonic_wavenumbers_cm⁻¹": "146 305 307 919 919 992", "atoms_Å": "W 0.000 0.000 0.000; O 1.406 -0.869 -0.580; O 0.059 1.747 -0.123; O -0.786 -0.654 1.423"}}], "notes_on_the_results": {"doubts": ["In ωB97M-V, WO2 is a mixture of spins (⟨S²⟩ is 0.44, against 0.00 for a pure singlet), and no energy is corrected for that.", "In the reference determinant of CCSD(T), WO2⁻ is a mixture of spins (⟨S²⟩ is 1.09, against 0.75 for a pure doublet), which makes CCSD(T) and B2GP-PLYP-D3(BJ) less sure.", "In the reference determinant of B2GP-PLYP-D3(BJ), WO3⁺ at the neutral's structure is a mixture of spins (⟨S²⟩ is 0.99, against 0.75 for a pure doublet), which makes B2GP-PLYP-D3(BJ) less sure."]}, "run_times": ["ωB97X-D3(BJ) relaxations of a neutral species, with its vibrations, and its single points in four functionals and with spin–orbit coupling, and its ions at that structure, its Hartree–Fock orbitals and its dipole in small fields, in PySCF, 3 runs (1 to 4 atoms): 36 to 472 s each on 4 vCPUs (AMD EPYC).", "CCSD(T) in a quadruple-zeta basis, in PySCF, 9 runs (3 to 4 atoms): 107 to 585 s each on 8 vCPUs (AMD EPYC, Intel Xeon).", "search over the ions' shapes, conformers and spins, with the learned potential OrbMol-v2, 2 runs (3 to 4 atoms): 15 to 17 s each on 4 vCPUs (AMD EPYC).", "ωB97X-D3(BJ) relaxations of a cation, with its vibrations, and its single points in four functionals and with spin–orbit coupling, in PySCF, 3 runs (1 to 4 atoms): 7 to 401 s each on 4 vCPUs (AMD EPYC).", "ωB97X-D3(BJ) relaxations of an anion, with its vibrations, and its single points in four functionals and with spin–orbit coupling, in PySCF, 3 runs (1 to 4 atoms): 10 to 783 s each on 4 vCPUs (AMD EPYC, Intel Xeon).", "CCSD(T) in a quadruple-zeta basis, in PySCF, 3 runs (1 atoms): 5 to 10 s each on 4 vCPUs (AMD EPYC)."]}